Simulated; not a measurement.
{"material": "amorphous Si₅₈La₂₅Al₁₇ oxynitride with 45% N", "family": "silicate glasses and oxynitrides", "design": {"base": "Si", "second": "La", "second_percent": 25, "third": "Al", "third_percent": 17, "fourth": null, "fourth_percent": 0, "nitrogen": 45}, "nominal_atomic_percent": {"Al": 6.91, "La": 10.16, "N": 26.72, "O": 32.65, "Si": 23.57}, "method": "One cell of this glass, which learned potentials quenched from the melt and DFT then relaxed. One cell's values scatter about the glass's. Springs kept the hot anions from pairing. So fast a quench leaves more disorder than a real glass has, and the composition may really crystallise or unmix. VASP then calculated the cells in r²SCAN+rVV10 at one k-point, without spin. A learned potential proposes how the ions follow a strain or a field, and directions in which it slides are pinned. That can leave one cell's modulus a fifth too high. The moduli are Voigt's averages, an upper bound. Neighbours are counted within 1.32 times the cation's usual distance to its three nearest anions, and their means are over the cations. The mean bond length averages each kind of bond's median. The formation energy is from the elements' crystals and molecules, with no correction. The electrons' responses are plain r²SCAN's. The spectrum is of independent electrons on a finer mesh, with the empty bands raised by HSE06's shift. Tauc's line is fitted where α is 30,000 to 200,000 per cm, and no gap is given where it ends well below the cells' lowest transitions. The index is at 633 nm, from ε∞ in a finite field, with that spectrum's dispersion.", "check_against_measurements": {"summary": "Against measurements on dense films and bulk glasses of oxides and oxynitrides, this method's mean error, and its root-mean-square error in a change, were: density 1% low and 5% (45 cases); Young's modulus 18% low and 21% (29 cases); index 1% high and 3% (34 cases); dielectric constant κ 3% low and 37% (76 cases); Tauc gap 13% low and 23% (31 cases, and 1 with no value). Over amorphous materials of all sorts, they were 1% high and 2% for 50 bond lengths, and 1% high and 13% for 53 coordination numbers. No formation energy or thermal conductivity was compared.", "properties": {"density": {"bar": "met", "least_change_taken_as_resolved": "12%"}, "Young's modulus": {"bar": "missed, with an error in a change of 21% (23% among films), against a bar of 11% and 64% for predicting no change", "least_change_taken_as_resolved": "26%"}, "refractive index": {"bar": "missed, with an error in a change of 4.1% among films, against a bar of 3.5% and 19% for predicting no change", "least_change_taken_as_resolved": "7%"}, "dielectric constant κ": {"bar": "missed, with an error in a change of 37% (45% among films), against a bar of 15% and 90% for predicting no change", "least_change_taken_as_resolved": "57%"}, "Tauc gap": {"bar": "missed, with an error in a change of 23%, against a bar of 9% and 39% for predicting no change", "least_change_taken_as_resolved": "26%"}, "mean bond length": {"bar": "missed, with an error in a change of 2.7% among films, against a bar of 2% and 22% for predicting no change", "least_change_taken_as_resolved": "4%"}, "mean coordination number": {"bar": "missed, with an error in a change of 13% (15% among films), against a bar of 10% and 69% for predicting no change", "least_change_taken_as_resolved": "17%"}}}, "atoms_in_the_cell": {"Al": 7, "La": 10, "N": 27, "O": 33, "Si": 24}, "density_g_per_cm3": 4.003, "youngs_modulus_gpa": 101.093, "mean_coordination": 4.707, "mean_bond_length_angstrom": 2.055, "formation_energy_ev_per_atom": -2.309, "static_dielectric_constant": 13.495, "refractive_index": 1.944, "tauc_gap_ev": 4.668, "bulk_modulus_gpa": 85.703, "shear_modulus_gpa": 38.78, "electronic_dielectric_constant": 3.676, "hse06_gap_between_levels_at_gamma_ev": 4.037, "failures": [], "structure_from_the_learned_potential": {"cubic_cell_side_angstrom": 10.937, "positions_angstrom": {"Al": [[3.88, 8.779, 5.413], [1.918, 6.637, 8.476], [1.207, 2.328, 6.202], [4.607, 6.325, 1.352], [4.043, 4.411, 7.141], [6.669, 4.391, 5.815], [0.559, 2.07, 9.08]], "La": [[6.527, 4.778, 10.382], [6.878, 1.857, 7.874], [8.242, 2.988, 3.365], [1.667, 10.046, 8.206], [0.762, 0.361, 0.784], [1.727, 7.41, 2.758], [10.126, 6.061, 10.687], [8.909, 10.105, 9.3], [10.384, 4.933, 7.097], [7.348, 9.74, 4.358]], "N": [[8.551, 4.109, 0.696], [6.531, 6.753, 8.765], [0.024, 2.898, 10.667], [4.996, 0.456, 7.116], [3.576, 3.533, 3.022], [4.774, 1.567, 9.952], [0.825, 9.698, 3.543], [1.141, 5.733, 4.421], [4.971, 10.701, 1.273], [7.819, 5.847, 6.205], [2.627, 2.819, 0.39], [9.071, 9.498, 2.947], [2.068, 1.164, 3.372], [9.467, 5.079, 4.028], [4.383, 9.677, 9.438], [6.374, 6.116, 1.347], [0.289, 3.036, 4.822], [3.909, 8.0, 0.832], [10.258, 9.631, 7.335], [3.63, 9.337, 3.423], [0.561, 3.537, 2.425], [2.871, 10.35, 5.63], [3.064, 2.236, 5.717], [5.09, 8.598, 6.873], [9.287, 7.26, 8.211], [10.276, 1.098, 2.832], [3.748, 7.003, 8.91]], "O": [[0.406, 2.997, 7.631], [0.099, 0.398, 9.401], [8.227, 7.887, 1.051], [5.58, 3.51, 6.902], [7.764, 3.005, 5.528], [3.574, 4.792, 5.206], [0.907, 7.607, 7.264], [4.016, 6.163, 3.008], [2.266, 1.664, 8.818], [9.728, 7.533, 5.501], [5.962, 4.539, 4.155], [5.381, 2.434, 1.564], [7.733, 7.199, 3.705], [6.055, 8.587, 2.541], [10.037, 9.677, 0.394], [8.975, 0.971, 7.398], [4.942, 5.902, 6.784], [10.657, 7.511, 1.656], [2.697, 10.753, 10.92], [1.856, 8.278, 9.798], [4.338, 4.724, 0.649], [8.411, 4.822, 8.635], [6.988, 0.729, 2.986], [2.875, 7.406, 5.274], [1.237, 5.368, 0.75], [2.265, 5.367, 7.061], [0.592, 5.608, 9.03], [8.492, 1.721, 10.05], [0.614, 0.706, 6.426], [4.657, 1.175, 3.795], [9.444, 10.825, 5.042], [3.744, 3.845, 8.808], [6.845, 10.277, 8.419]], "Si": [[0.559, 2.106, 3.389], [4.414, 4.811, 3.815], [9.555, 8.689, 1.581], [10.253, 10.499, 3.586], [7.118, 7.319, 2.134], [3.412, 2.506, 9.647], [3.968, 3.32, 1.359], [10.25, 7.999, 7.039], [2.376, 5.905, 5.509], [3.333, 2.154, 3.976], [0.134, 4.518, 3.876], [5.535, 0.991, 2.346], [7.906, 6.302, 7.914], [5.126, 7.066, 7.866], [3.748, 0.749, 6.142], [4.568, 9.169, 1.973], [4.287, 0.087, 10.603], [8.71, 6.374, 4.812], [5.33, 9.925, 7.967], [9.252, 2.881, 10.831], [1.16, 3.761, 0.813], [3.514, 8.242, 10.06], [2.297, 10.411, 3.94], [10.035, 0.144, 6.55]]}}, "structure_relaxed_by_dft": {"cubic_cell_side_angstrom": 10.942, "positions_angstrom": {"Al": [[3.882, 8.786, 5.418], [1.928, 6.649, 8.5], [1.216, 2.328, 6.21], [4.604, 6.323, 1.348], [4.049, 4.44, 7.161], [6.662, 4.399, 5.824], [0.554, 2.082, 9.071]], "La": [[6.534, 4.781, 10.4], [6.878, 1.875, 7.879], [8.245, 2.979, 3.365], [1.669, 10.049, 8.233], [0.769, 0.41, 0.798], [1.725, 7.399, 2.765], [10.132, 6.068, 10.667], [8.901, 10.149, 9.334], [10.42, 4.955, 7.06], [7.35, 9.743, 4.36]], "N": [[8.54, 4.109, 0.713], [6.546, 6.748, 8.765], [0.014, 2.924, 10.658], [4.991, 0.458, 7.122], [3.58, 3.535, 3.017], [4.758, 1.559, 9.944], [0.831, 9.701, 3.518], [1.146, 5.726, 4.435], [4.973, 10.697, 1.263], [7.841, 5.831, 6.212], [2.617, 2.822, 0.385], [9.08, 9.476, 2.978], [2.063, 1.164, 3.363], [9.483, 5.088, 4.04], [4.383, 9.674, 9.438], [6.372, 6.108, 1.354], [0.293, 3.037, 4.829], [3.912, 8.0, 0.834], [10.258, 9.637, 7.365], [3.633, 9.346, 3.422], [0.559, 3.527, 2.424], [2.872, 10.354, 5.627], [3.066, 2.226, 5.702], [5.083, 8.603, 6.879], [9.312, 7.233, 8.219], [10.269, 1.093, 2.851], [3.768, 6.996, 8.91]], "O": [[0.407, 3.013, 7.625], [0.09, 0.415, 9.413], [8.229, 7.889, 1.055], [5.582, 3.527, 6.933], [7.729, 2.985, 5.523], [3.58, 4.786, 5.214], [0.918, 7.603, 7.266], [4.016, 6.161, 3.005], [2.26, 1.662, 8.804], [9.736, 7.531, 5.522], [5.965, 4.55, 4.165], [5.38, 2.436, 1.54], [7.736, 7.19, 3.71], [6.058, 8.586, 2.544], [10.025, 9.726, 0.427], [8.974, 0.982, 7.399], [4.97, 5.912, 6.772], [10.677, 7.533, 1.635], [2.685, 10.739, 10.918], [1.861, 8.249, 9.796], [4.333, 4.727, 0.642], [8.418, 4.807, 8.656], [6.995, 0.741, 2.966], [2.892, 7.405, 5.256], [1.242, 5.386, 0.766], [2.287, 5.387, 7.071], [0.61, 5.603, 9.039], [8.479, 1.729, 10.052], [0.618, 0.708, 6.438], [4.656, 1.174, 3.756], [9.463, 10.808, 5.058], [3.724, 3.854, 8.81], [6.848, 10.285, 8.41]], "Si": [[0.549, 2.101, 3.4], [4.415, 4.808, 3.813], [9.555, 8.7, 1.592], [10.259, 10.495, 3.592], [7.117, 7.314, 2.14], [3.406, 2.505, 9.643], [3.963, 3.321, 1.351], [10.262, 8.007, 7.06], [2.388, 5.91, 5.512], [3.332, 2.151, 3.965], [0.14, 4.512, 3.877], [5.537, 0.992, 2.322], [7.922, 6.286, 7.925], [5.144, 7.073, 7.865], [3.739, 0.748, 6.154], [4.567, 9.171, 1.974], [4.281, 0.077, 10.599], [8.719, 6.377, 4.821], [5.327, 9.931, 7.964], [9.244, 2.899, 10.826], [1.156, 3.776, 0.815], [3.529, 8.232, 10.063], [2.299, 10.415, 3.934], [10.043, 0.14, 6.567]]}}, "run_times": ["melt and quench on the learned potential PET-MAD-S 1.6 (with VASP's single points, to correct its pressure), 6 runs (96 to 103 atoms): 3,045 to 7,411 s each on 4 vCPUs (AMD EPYC, Intel Xeon).", "r²SCAN+rVV10 relaxation in VASP, 6 runs (96 to 103 atoms): 266 to 1,409 s each on 16 vCPUs (AMD EPYC, Intel Xeon).", "r²SCAN response to a field in VASP, 4 runs (101 to 103 atoms): 1,020 to 2,012 s each on 16 vCPUs (AMD EPYC, Intel Xeon).", "r²SCAN+rVV10 force constants in VASP, 4 runs (101 to 103 atoms): 706 to 1,376 s each on 16 vCPUs (AMD EPYC).", "r²SCAN+rVV10 elastic constants in VASP, 6 runs (96 to 103 atoms): 796 to 1,820 s each on 16 vCPUs (AMD EPYC, Intel Xeon).", "HSE06 levels in VASP, 4 runs (101 to 103 atoms): 206 to 252 s each on 16 vCPUs (AMD EPYC, Intel Xeon).", "r²SCAN optical spectrum in VASP, 4 runs (101 to 103 atoms): 872 to 1,047 s each on 16 vCPUs (AMD EPYC)."]}